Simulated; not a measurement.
{"material": "amorphous SiO₂/largely crystalline HfO₂ with an oxide layer of 75% La and 25% Rb", "family": "dipole layers between amorphous silica and largely crystalline hafnia", "design": {"dopant": "Rb", "codopant": "La", "share": 75}, "added_cations_1e14_per_cm2": {"La": 5.44, "Rb": 1.81}, "method": "Learned potentials made this structure. NEP89 quenched the two films, and PET-MAD relaxed them, and then, with every mass set to 25 u, melted the middle of the stack at 5000 K, held it at 3200 K for 4.5 ps, cooled it to 1400 K in 9 ps and then to 100 K, and relaxed it. r²SCAN at 500 eV (PAW, Γ point, dipole correction) then relaxed it for up to 12 steps, towards 0.12 eV/Å. Atoms tagged 0 stayed where the potentials put them, and those tagged 2 moved as one body. The undoped stacks' and crystalline oxides' values were calculated beforehand in the DFT code, with the same PAW files. A threshold shift is the vacuum step of a blank, which is the same stack with a layer of HfO₂, less this stack's.", "check_against_measurements": "This method missed its check: for six elements, differences between mean shifts were 0.32 V off, where 0.25 was allowed and predicting no change gives 0.44. That supports a large change's direction, and not its size. The other quantities are unchecked. No measured shift was compared for Rb.", "limits": "There is no silicon channel, gate metal or fixed charge, and the layer was put at the interface by hand. The potentials have no explicit long-range electrostatics. PET-MAD's energies favour large dipoles more than r²SCAN's do, so it probably exaggerates differences between layers. The slab's free faces can set its gap. The melt's height is fixed by an assumed volume for each oxide, which the added thickness mostly repeats.", "note": "This is one small glass. Its step scatters from glass to glass by 0.6 to 1.2 V, depending on the layer, so only the mean of many is a prediction. A state's shares are as the DFT code divides it among the atoms, and another division would give other shares.", "zero_of_the_shifts": "The blank only adds HfO₂ to HfO₂, which should shift nothing, yet its vacuum step lies 0.26 ± 0.05 V from that of the stack with no layer, for an unknown cause. So the zero of these shifts is unsure by about that much, and those from the blank were mostly more negative than the measured ones.", "threshold_shift_of_all_cells_V": {"mean": -1.153, "standard_error": 0.085, "cells": 126, "mean_from_the_stack_with_no_layer": -0.885}, "r2SCAN": {"vacuum_step_hafnia_less_silica_eV": -0.108, "slab_gap_eV": 3.867, "highest_filled_state_shares": {"Si": 0.0, "O": 0.93, "Hf": 0.03, "La": 0.04, "Rb": 0.0}, "lowest_empty_state_shares": {"Si": 0.29, "O": 0.68, "Hf": 0.0, "La": 0.02, "Rb": 0.01}, "threshold_shift_V": -1.518, "largest_force_left_eV_per_angstrom": 0.094, "dopants": {"La": {"effective_coordination_number": 5.55, "oxygen_bond_angstrom": 2.428, "share_of_its_oxygens_on_Si": 0.2, "share_of_its_oxygens_on_Hf": 0.84}, "Rb": {"effective_coordination_number": 5.27, "oxygen_bond_angstrom": 2.895, "share_of_its_oxygens_on_Si": 0.45, "share_of_its_oxygens_on_Hf": 0.73}}, "Si_O_Si_bridges": 45, "oxygens_on_one_Si": 6, "O_O_bonds": 0}, "structure_from_the_learned_potentials": {"cell_angstrom": [10.5, 10.5, 30.0], "elements": "Si Si O O Si O O Si O Si Si Si O O O O Si Si O O O O Si O O O O O Si O Si O O O O O Si O Si O Si O O O O O O O O O Si O Si Si Si Si O Si O O O O O Si Si O O O O O O Si O O O O O O Hf O O O O O Hf O O Hf O Hf O O Hf O O O Hf Hf O Hf Hf O O Hf O O O O Hf Hf O Hf Hf Hf O O O O Hf O O O O O O O Hf O Hf Hf O O Hf O O O O Hf Hf Hf O Hf O O O La O O O O O La O La O La O La Rb Rb La O", "tags": "100111101110010111010010101001011010100111000111111010001110000100111010112212212112222221111121121222211212222121211112221111112122212121211122111111111111111111", "positions_angstrom": [[5.617, 2.774, 12.003], [10.06, 7.42, 6.543], [2.42, 7.739, 7.682], [3.576, 8.052, 10.001], [10.435, 0.92, 12.731], [0.595, 3.518, 9.625], [6.396, 5.498, 10.525], [6.4, 3.985, 7.09], [5.062, 10.255, 10.363], [3.913, 0.263, 11.383], [7.425, 0.846, 12.979], [7.18, 6.887, 6.237], [9.618, 8.591, 7.595], [4.446, 1.631, 12.087], [2.889, 2.609, 8.606], [0.672, 9.289, 10.007], [10.14, 3.497, 10.914], [7.197, 4.186, 9.913], [6.654, 5.325, 6.147], [8.632, 3.878, 10.523], [2.307, 5.9, 5.886], [6.117, 7.909, 5.506], [4.95, 5.327, 11.283], [0.992, 3.598, 7.08], [4.009, 4.529, 10.228], [8.722, 7.001, 5.677], [9.935, 7.286, 11.616], [6.251, 1.048, 8.654], [8.091, 9.01, 7.96], [5.021, 4.208, 12.484], [3.432, 8.661, 8.532], [2.419, 0.595, 10.79], [1.157, 1.238, 13.661], [0.709, 1.144, 8.527], [6.236, 2.966, 10.506], [4.889, 4.062, 7.659], [9.869, 5.983, 12.678], [2.571, 5.163, 8.36], [4.986, 8.916, 6.131], [1.857, 7.847, 11.981], [1.556, 0.065, 9.47], [0.046, 9.785, 12.42], [0.806, 8.001, 5.639], [0.138, 6.085, 7.304], [6.625, 2.439, 6.508], [6.703, 10.485, 14.085], [7.296, 0.559, 11.367], [8.306, 5.594, 12.958], [10.264, 1.976, 11.494], [0.088, 4.66, 11.947], [3.417, 7.972, 11.59], [2.778, 10.134, 8.524], [0.45, 8.534, 11.462], [1.266, 2.675, 8.415], [3.678, 4.028, 8.726], [6.469, 0.862, 7.029], [4.296, 6.655, 11.967], [7.677, 5.972, 14.473], [6.751, 2.374, 13.093], [7.447, 4.266, 8.289], [7.717, 10.283, 6.973], [4.834, 8.659, 7.738], [3.55, 8.438, 5.445], [6.596, 0.108, 9.954], [1.484, 5.181, 7.134], [7.299, 7.582, 7.723], [3.783, 9.41, 12.334], [7.644, 9.465, 9.456], [8.976, 0.971, 13.486], [5.354, 0.035, 6.104], [8.569, 5.111, 15.553], [2.321, 7.546, 6.067], [2.634, 0.958, 20.954], [5.322, 8.943, 19.247], [3.75, 4.427, 24.504], [6.196, 7.922, 24.552], [8.883, 7.741, 17.28], [6.515, 6.17, 22.74], [7.632, 0.922, 23.02], [3.66, 3.031, 16.022], [3.795, 6.166, 22.544], [3.456, 7.886, 16.546], [2.939, 9.95, 18.478], [9.049, 9.669, 22.543], [7.633, 4.421, 23.026], [9.003, 7.922, 24.501], [3.749, 0.922, 24.495], [2.384, 7.919, 23.022], [6.191, 0.917, 24.545], [9.166, 2.532, 20.474], [7.413, 0.95, 16.844], [7.962, 9.767, 18.846], [9.198, 9.791, 20.458], [0.54, 8.352, 16.005], [8.997, 0.924, 24.496], [6.105, 5.784, 14.689], [1.535, 4.6, 18.908], [10.297, 6.169, 24.129], [3.084, 5.857, 18.41], [2.384, 4.421, 23.026], [5.049, 9.668, 24.123], [6.514, 2.672, 22.737], [1.269, 9.67, 22.742], [6.894, 4.438, 18.922], [0.674, 5.477, 17.181], [6.194, 4.417, 24.555], [5.14, 1.044, 20.31], [9.043, 2.675, 22.543], [5.046, 6.168, 24.131], [2.381, 0.922, 23.024], [3.794, 2.678, 22.545], [9.431, 6.232, 20.447], [7.636, 7.919, 23.025], [3.791, 2.637, 20.439], [1.265, 6.169, 22.734], [10.205, 8.224, 19.876], [7.764, 0.881, 20.922], [2.837, 8.117, 20.76], [6.701, 0.858, 18.913], [9.001, 4.427, 24.501], [3.797, 9.667, 22.539], [1.264, 2.67, 22.734], [8.308, 7.479, 14.687], [5.272, 3.991, 20.011], [2.651, 4.343, 20.861], [0.851, 6.144, 19.935], [2.976, 1.526, 17.147], [6.191, 3.914, 17.14], [10.296, 9.669, 24.131], [3.802, 9.884, 20.35], [0.946, 7.918, 24.551], [0.94, 0.922, 24.553], [5.046, 2.67, 24.13], [3.907, 0.113, 15.749], [0.944, 4.418, 24.552], [8.011, 4.44, 20.923], [3.753, 7.92, 24.494], [7.316, 7.774, 18.564], [10.295, 2.67, 24.128], [9.984, 6.557, 15.954], [5.009, 1.028, 17.757], [4.582, 9.325, 17.212], [6.52, 9.668, 22.732], [9.043, 6.172, 22.543], [10.298, 3.827, 19.566], [4.662, 5.633, 16.493], [8.344, 5.91, 18.837], [0.233, 6.214, 14.012], [2.612, 2.769, 18.733], [1.32, 0.841, 16.416], [7.85, 7.779, 20.779], [1.479, 7.908, 18.33], [5.881, 6.265, 18.487], [8.276, 9.514, 15.8], [10.255, 0.896, 20.103], [4.3, 6.275, 20.284], [6.381, 8.53, 16.837], [5.838, 2.066, 15.68], [2.21, 3.82, 13.705], [9.679, 2.757, 16.649], [1.914, 9.759, 14.869], [7.799, 2.567, 18.955]]}, "structure_after_r2SCAN": {"cell_angstrom": [10.5, 10.5, 30.0], "elements": "Si Si O O Si O O Si O Si Si Si O O O O Si Si O O O O Si O O O O O Si O Si O O O O O Si O Si O Si O O O O O O O O O Si O Si Si Si Si O Si O O O O O Si Si O O O O O O Si O O O O O O Hf O O O O O Hf O O Hf O Hf O O Hf O O O Hf Hf O Hf Hf O O Hf O O O O Hf Hf O Hf Hf Hf O O O O Hf O O O O O O O Hf O Hf Hf O O Hf O O O O Hf Hf Hf O Hf O O O La O O O O O La O La O La O La Rb Rb La O", "tags": "100111101110010111010010101001011010100111000111111010001110000100111010112212212112222221111121121222211212222121211112221111112122212121211122111111111111111111", "positions_angstrom": [[5.646, 2.811, 11.984], [10.06, 7.42, 6.543], [2.42, 7.739, 7.682], [3.592, 8.069, 9.999], [10.474, 0.982, 12.7], [0.608, 3.551, 9.602], [6.42, 5.535, 10.512], [6.4, 3.985, 7.09], [5.09, 10.257, 10.353], [3.946, 0.29, 11.365], [7.467, 0.893, 12.957], [7.18, 6.887, 6.237], [9.618, 8.591, 7.595], [4.48, 1.667, 12.043], [2.889, 2.609, 8.606], [0.688, 9.295, 9.996], [10.179, 3.552, 10.915], [7.229, 4.223, 9.92], [6.654, 5.325, 6.147], [8.673, 3.959, 10.524], [2.307, 5.9, 5.886], [6.117, 7.909, 5.506], [4.975, 5.36, 11.272], [0.992, 3.598, 7.08], [4.038, 4.555, 10.209], [8.722, 7.001, 5.677], [9.992, 7.315, 11.624], [6.251, 1.048, 8.654], [8.091, 9.01, 7.96], [5.054, 4.243, 12.47], [3.432, 8.661, 8.532], [2.448, 0.606, 10.776], [1.207, 1.331, 13.602], [0.709, 1.144, 8.527], [6.273, 2.994, 10.488], [4.889, 4.062, 7.659], [9.997, 6.031, 12.705], [2.571, 5.163, 8.36], [4.986, 8.916, 6.131], [1.894, 7.919, 11.984], [1.562, 0.072, 9.474], [0.051, 9.861, 12.374], [0.806, 8.001, 5.639], [0.138, 6.085, 7.304], [6.625, 2.439, 6.508], [6.778, 10.522, 14.06], [7.336, 0.595, 11.344], [8.453, 5.644, 13.047], [10.282, 2.015, 11.444], [0.172, 4.697, 11.944], [3.448, 8.012, 11.596], [2.778, 10.134, 8.524], [0.478, 8.581, 11.477], [1.266, 2.675, 8.415], [3.678, 4.028, 8.726], [6.469, 0.862, 7.029], [4.323, 6.689, 11.953], [7.871, 6.193, 14.526], [6.798, 2.425, 13.054], [7.447, 4.266, 8.289], [7.717, 10.283, 6.973], [4.834, 8.659, 7.738], [3.55, 8.438, 5.445], [6.62, 0.119, 9.959], [1.484, 5.181, 7.134], [7.299, 7.582, 7.723], [3.835, 9.451, 12.332], [7.654, 9.47, 9.449], [9.019, 1.07, 13.459], [5.354, 0.035, 6.104], [8.759, 5.412, 15.669], [2.321, 7.546, 6.067], [3.011, 1.361, 20.978], [5.612, 9.281, 19.239], [4.133, 4.824, 24.532], [6.578, 8.318, 24.58], [9.118, 8.073, 17.217], [6.898, 6.566, 22.768], [8.015, 1.319, 23.048], [3.966, 3.396, 16.026], [4.177, 6.563, 22.572], [3.678, 8.284, 16.537], [3.242, 10.334, 18.482], [9.432, 10.066, 22.571], [8.015, 4.818, 23.054], [9.386, 8.319, 24.528], [4.132, 1.319, 24.523], [2.766, 8.316, 23.049], [6.573, 1.314, 24.573], [9.525, 2.874, 20.46], [7.748, 1.288, 16.794], [8.264, 10.115, 18.853], [9.498, 10.149, 20.484], [0.744, 8.651, 15.894], [9.379, 1.321, 24.524], [6.295, 6.005, 14.707], [1.832, 4.894, 18.97], [10.68, 6.566, 24.157], [3.342, 6.246, 18.449], [2.766, 4.818, 23.054], [5.431, 10.064, 24.151], [6.897, 3.069, 22.765], [1.652, 10.067, 22.77], [7.222, 4.806, 18.929], [0.974, 5.884, 17.201], [6.577, 4.814, 24.583], [5.479, 1.416, 20.253], [9.425, 3.072, 22.571], [5.428, 6.565, 24.159], [2.763, 1.318, 23.052], [4.176, 3.074, 22.573], [9.657, 6.699, 20.5], [8.018, 8.316, 23.053], [4.184, 3.025, 20.475], [1.647, 6.566, 22.762], [10.524, 8.594, 19.854], [8.116, 1.274, 20.92], [3.148, 8.5, 20.778], [7.044, 1.218, 18.876], [9.384, 4.824, 24.529], [4.179, 10.064, 22.567], [1.646, 3.067, 22.762], [8.526, 7.696, 14.606], [5.671, 4.407, 20.118], [2.983, 4.72, 20.868], [1.019, 6.351, 19.998], [3.297, 1.884, 17.172], [6.441, 4.238, 17.203], [10.678, 10.066, 24.158], [4.111, 10.266, 20.353], [1.328, 8.314, 24.579], [1.322, 1.318, 24.581], [5.428, 3.067, 24.158], [4.18, 0.48, 15.753], [1.326, 4.814, 24.58], [8.509, 4.816, 20.912], [4.135, 8.317, 24.522], [7.579, 8.149, 18.525], [10.677, 3.067, 24.156], [10.235, 6.842, 15.951], [5.348, 1.352, 17.715], [4.859, 9.687, 17.209], [6.902, 10.065, 22.76], [9.425, 6.569, 22.571], [10.712, 3.8, 19.214], [4.861, 5.904, 16.54], [8.617, 6.317, 18.869], [0.408, 6.276, 14.006], [3.088, 3.172, 18.742], [1.643, 1.259, 16.398], [8.166, 8.216, 20.831], [1.779, 8.19, 18.339], [6.165, 6.614, 18.478], [8.514, 9.779, 15.699], [10.614, 1.203, 20.222], [4.617, 6.662, 20.299], [6.641, 8.877, 16.821], [6.156, 2.445, 15.697], [2.245, 3.909, 13.868], [9.97, 3.051, 16.645], [2.208, 10.064, 14.926], [8.106, 2.933, 18.964]]}, "run_times": ["melt and quench of 2 cells with the learned potential PET-MAD, 64 runs (162 atoms): 1,971 to 5,144 s each on 4 vCPUs (AMD EPYC, Intel Xeon).", "r²SCAN relaxation, 126 runs (162 atoms): 99 to 1,410 s each on 16 vCPUs (AMD EPYC, Intel Xeon).", "HSE06 single point, 4 runs (162 atoms): 381 to 1,614 s each on 16 vCPUs (AMD EPYC, Intel Xeon)."]}